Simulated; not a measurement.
{"formula": "Na7O2BrCl2", "space_group": "I4/mmm", "property": "spin–orbit splittings at the band edges", "method": {"name": "r²SCAN with spin–orbit coupling", "program": "dft", "known_error": "In our tests on 11 semiconductors with no atom heavier than tellurium, r²SCAN's split-off energies were typically 5% under the measured ones (in Carrier and Wei, arXiv:cond-mat/0403409), while its gaps are usually too narrow, and its spin splittings have had only one test against measurement (Sakano et al., arXiv:1205.3005)."}, "notes": ["The bands, and so the gap, were made self-consistent with spin–orbit coupling, with no atom moved.", "The crystal has an inversion, which with time reversal keeps every level twofold, so no band's spins are split.", "The remaining notes are on the crystal's structure and ground state.", "The gap in r²SCAN is typically 20 to 30% too narrow, by our tests."], "values": {"r²SCAN_gap_without_the_coupling_eV": 2.64, "r²SCAN_gap_with_the_coupling_eV": 2.62, "valence_top_at": "Γ", "conduction_bottom_at": "Γ", "valence_spin_splitting_meV": 0, "valence_spin_splitting_coefficient_α_eV_Å": 0, "conduction_spin_splitting_meV": 0, "conduction_spin_splitting_coefficient_α_eV_Å": 0}, "structure": {"cell": {"a": 4.469, "c": 23.198}, "sites": [["Na", "2a", 0, 0, 0], ["Na", "4e", 0, 0, 0.1947], ["Na", "8g", 0, 0.5, 0.0986], ["O", "4e", 0, 0, 0.0984], ["Br", "2b", 0, 0, 0.5], ["Cl", "4e", 0, 0, 0.3118]], "relaxed_in": "r²SCAN", "starting_structure": "a calculated one, made by putting other elements into a structure from the Materials Project or the Crystallography Open Database and relaxing it with the learned potential PET-OMat"}, "ground_state": {"method": "r²SCAN", "program": "dft", "energy_above_hull_meV_per_atom": 11, "magnetic_order": "none"}, "notes_on_the_results": {"notes": ["Without the coupling, neither edge is a threefold level that lies clear of the other bands, so no split-off energy is given."]}, "run_times": {"this_property": ["r²SCAN+SOC single point with band energies (12 atoms, 49 k-points, with a search for the band edges over many further k-points): 8 s on 16 vCPUs (AMD EPYC)."]}}